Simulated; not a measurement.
{"formula": "Ta2CoAl3", "space_group": "R-3m", "property": "surface energy and work function", "of": {"face": "(0 1 -1 2)", "terminations": ["Ta, with CoAl at 0.87 Å beneath it as cut", "2 Al, with Ta at 0.89 Å beneath it as cut"]}, "method": {"name": "r²SCAN on a slab", "program": "dft", "known_error": "In our r²SCAN tests on four faces of Fe and Ni, work functions were 0.25 to 1.0 eV too low, and Fe's mean surface energy matched measurement; other magnets' are untested."}, "notes": ["The slab was started in the crystal's magnetic order, and no other was tried at the face.", "The surface stress is rough: in our test on one face of a metal, it went from 0.8 to 1.9 N/m with the mesh and the thickness.", "The moments are sizes, for each element's outermost atoms, however deep those lie. Each is within a sphere whose radius is about 0.4 of its atom's shortest bond, so a change in that bond at the face changes the value by that alone.", "The slab's two sides differ, so its energy and stress are their means, and any pair of numbers is in the order of the terminations.", "The slab is bare and stoichiometric. A learned potential (PET-OMat) chose its cut and starting positions, from which r²SCAN relaxed it, with its middle held. A reconstruction may have been missed, and no other thickness was tried.", "The values leave out spin–orbit coupling.", "The remaining notes are on the crystal's structure and ground state.", "r²SCAN can give a metal moments that are too large, or that the real one lacks, and can choose the wrong order."], "values": {"mean_surface_energy_J_per_m2": 2.63, "work_function_eV": [3.91, 4.6], "mean_tensile_surface_stress_averaged_over_directions_N_per_m": 3.2, "outer_atoms_move_out_from_slab_middle_A": [{"Ta": -0.26}, {"Al": 0.05}], "moment_within_spheres_of_topmost_atoms_μB": [{"Co": 1.52}, {"Co": 1.01}], "their_moment_within_spheres_in_the_crystal_μB": [{"Co": 1.16}, {"Co": 1.16}]}, "structure": {"cell": {"a": 5.052, "c": 11.915}, "sites": [["Ta", "6c", 0, 0, 0.377], ["Co", "3a", 0, 0, 0], ["Al", "9d", 0.5, 0, 0.5]], "relaxed_in": "r²SCAN", "starting_structure": "a calculated one, made by putting other elements into a structure from the Materials Project or the Crystallography Open Database and relaxing it with the learned potential PET-OMat", "slab": {"atoms": 36, "thickness_A": 10.6, "surface_cell": {"a": 5.05, "b": 9.86, "gamma": 90.0}}}, "ground_state": {"method": "r²SCAN", "program": "dft", "energy_above_hull_meV_per_atom": 0, "magnetic_order": "antiferromagnetic"}, "notes_on_the_results": {"notes": ["The cut breaks 32.1 Ta–Al (2.90 to 2.92 Å), 8.0 Al–Al (2.53 Å), 8.0 Co–Al (2.46 Å), 8.0 Ta–Co (2.96 Å) and 8.0 Ta–Ta (3.10 Å) bonds per nm², for the two new faces together.", "Another cut of this face gives 2.61 J/m², as the mean of its two sides.", "Another cut of this face gives 2.65 J/m²."]}, "run_times": {"this_property": ["The learned potential PET-OMat, first guess at the structure, which DFT may not use (12 atoms): 7 s on 4 vCPUs (AMD EPYC).", "The learned potential PET-OMat, screening and relaxations of candidate slabs, 4 runs (at most 96 atoms): from 52 s (1 face) to 2.6 min (12 faces) on 16 vCPUs (Intel Xeon), summing to 5.5 min.", "r²SCAN relaxation in a fixed cell, 5 runs (spin-polarised, cell with vacuum): from 36 s (24 atoms, 64 k-points, 6 steps) to 5.5 min (36 atoms, 32 k-points, 6 steps) on 16 vCPUs, summing to 10 min.", "r²SCAN single point, 8 runs (spin-polarised): from 34 s (12 atoms, 1,232 k-points) to 2.9 min (36 atoms, 66 k-points, cell with vacuum) on 16 vCPUs, summing to 10 min.", "Together these used 6.8 vCPU-hours.", "These runs were for 5 cuts of its faces together."]}}